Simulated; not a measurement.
{"material": "amorphous SiO₂/largely crystalline HfO₂ with an oxide layer of 75% Li and 25% Sc", "family": "dipole layers between amorphous silica and largely crystalline hafnia", "design": {"dopant": "Li", "codopant": "Sc", "share": 25}, "added_cations_1e14_per_cm2": {"Li": 5.44, "Sc": 1.81}, "method": "Learned potentials made this structure. NEP89 quenched the two films, and PET-MAD relaxed them, and then, with every mass set to 25 u, melted the middle of the stack at 5000 K, held it at 3200 K for 4.5 ps, cooled it to 1400 K in 9 ps and then to 100 K, and relaxed it. r²SCAN at 500 eV (PAW, Γ point, dipole correction) then relaxed it for up to 12 steps, towards 0.12 eV/Å. Atoms tagged 0 stayed where the potentials put them, and those tagged 2 moved as one body. The undoped stacks' and crystalline oxides' values were calculated beforehand in the DFT code, with the same PAW files. A threshold shift is the vacuum step of a blank, which is the same stack with a layer of HfO₂, less this stack's.", "check_against_measurements": "This method missed its check: for six elements, differences between mean shifts were 0.32 V off, where 0.25 was allowed and predicting no change gives 0.44. That supports a large change's direction, and not its size. The other quantities are unchecked. No measured shift was compared for Li. Measured with Sc alone, in other stacks: −0.05 V for a whole film of its oxide, with fixed charge taken out (Adachi et al., ECS Transactions 11(4), 157, 2007).", "limits": "There is no silicon channel, gate metal or fixed charge, and the layer was put at the interface by hand. The potentials have no explicit long-range electrostatics. PET-MAD's energies favour large dipoles more than r²SCAN's do, so it probably exaggerates differences between layers. The slab's free faces can set its gap. The melt's height is fixed by an assumed volume for each oxide, which the added thickness mostly repeats.", "note": "This is one small glass. Its step scatters from glass to glass by 0.6 to 1.2 V, depending on the layer, so only the mean of many is a prediction. A state's shares are as the DFT code divides it among the atoms, and another division would give other shares.", "zero_of_the_shifts": "The blank only adds HfO₂ to HfO₂, which should shift nothing, yet its vacuum step lies 0.26 ± 0.05 V from that of the stack with no layer, for an unknown cause. So the zero of these shifts is unsure by about that much, and those from the blank were mostly more negative than the measured ones.", "threshold_shift_of_all_cells_V": {"mean": -0.676, "standard_error": 0.066, "cells": 127, "mean_from_the_stack_with_no_layer": -0.414}, "r2SCAN": {"vacuum_step_hafnia_less_silica_eV": -1.365, "slab_gap_eV": 4.208, "highest_filled_state_shares": {"Si": 0.05, "O": 0.92, "Hf": 0.01, "Li": 0.02, "Sc": 0.0}, "lowest_empty_state_shares": {"Si": 0.0, "O": 0.39, "Hf": 0.61, "Li": 0.0, "Sc": 0.0}, "threshold_shift_V": -0.718, "largest_force_left_eV_per_angstrom": 0.098, "dopants": {"Li": {"effective_coordination_number": 2.99, "oxygen_bond_angstrom": 1.971, "share_of_its_oxygens_on_Si": 0.88, "share_of_its_oxygens_on_Hf": 0.41}, "Sc": {"effective_coordination_number": 4.0, "oxygen_bond_angstrom": 2.021, "share_of_its_oxygens_on_Si": 0.38, "share_of_its_oxygens_on_Hf": 0.62}}, "Si_O_Si_bridges": 42, "oxygens_on_one_Si": 14, "O_O_bonds": 0}, "structure_from_the_learned_potentials": {"cell_angstrom": [10.5, 10.5, 28.0], "elements": "Si Si Si O O Si O Si O O O O O Si O Si O Si O O O Si O O Si O O O O O Si Si Si O Si Si O Si O O O O Si O Si O O O O O Si Si O O O Si Si O O O Si O O Si O O O O O O O O Hf O O O Hf O O O O O O O O O O O Hf Hf O O O O Hf O Hf Hf Hf Hf Hf O O O O Hf O Hf O Hf Hf O O O O Hf O O Hf O Hf Hf Hf O O Hf Hf O Hf Hf O O O O Hf O O O O O O O O O Li Li O Li Sc Li Sc Li O O O O O Li", "tags": "10000010011110101010001000001111110011000001101000111111111011110110100012221221221222211111122111212121121212221121112221122111221221211122122111111111111111", "positions_angstrom": [[2.851, 5.562, 11.27], [4.351, 6.326, 8.958], [2.448, 8.462, 8.11], [2.838, 4.144, 6.27], [7.627, 9.33, 5.412], [5.653, 1.527, 7.859], [5.164, 0.613, 9.029], [7.677, 0.293, 6.106], [6.146, 0.677, 6.54], [0.572, 3.089, 13.816], [1.093, 7.997, 12.128], [4.03, 6.414, 10.525], [2.828, 5.948, 12.792], [7.079, 5.138, 6.212], [7.742, 10.188, 11.351], [1.261, 4.443, 6.519], [9.461, 4.267, 12.212], [0.442, 7.311, 6.46], [4.97, 10.001, 11.087], [1.574, 8.473, 6.726], [0.241, 3.421, 5.718], [9.214, 2.897, 6.035], [9.149, 6.876, 12.213], [8.537, 1.519, 5.375], [8.112, 7.9, 6.042], [5.745, 7.101, 8.8], [7.882, 7.853, 7.663], [10.353, 6.924, 7.911], [9.614, 5.166, 9.888], [10.081, 8.693, 14.129], [1.244, 9.038, 10.867], [9.174, 0.47, 11.142], [10.446, 7.361, 13.177], [1.559, 5.786, 10.245], [7.291, 6.694, 8.652], [4.309, 4.074, 6.948], [6.214, 10.226, 13.353], [6.186, 0.26, 11.814], [3.362, 9.729, 8.458], [4.557, 2.524, 7.26], [8.149, 4.062, 5.65], [8.451, 0.153, 7.524], [8.473, 1.536, 8.392], [10.268, 9.796, 10.91], [3.848, 0.045, 9.914], [7.405, 5.312, 7.804], [1.287, 8.395, 9.35], [3.285, 7.091, 8.024], [7.002, 2.208, 8.462], [9.685, 7.836, 5.608], [6.627, 3.157, 15.307], [8.712, 5.508, 11.247], [8.07, 6.993, 10.023], [1.068, 2.806, 11.227], [9.487, 1.537, 12.326], [0.075, 9.999, 14.994], [2.684, 2.538, 11.281], [9.151, 1.328, 9.804], [0.216, 9.659, 16.657], [4.376, 4.826, 8.382], [10.4, 2.95, 12.363], [3.47, 4.001, 11.131], [3.131, 2.075, 12.764], [0.416, 5.613, 9.082], [0.984, 4.418, 8.139], [3.205, 1.585, 10.12], [6.233, 1.862, 11.704], [9.368, 2.627, 7.632], [7.181, 4.97, 11.373], [7.318, 6.586, 5.477], [1.026, 5.926, 5.882], [5.529, 4.662, 6.022], [1.261, 9.906, 18.495], [3.765, 6.32, 20.802], [6.252, 1.074, 22.561], [3.765, 9.82, 20.804], [6.25, 2.92, 18.529], [6.295, 6.321, 20.604], [1.048, 6.316, 20.625], [7.964, 2.34, 17.803], [6.252, 4.572, 22.559], [3.453, 1.067, 22.622], [5.52, 1.055, 18.918], [8.692, 8.068, 22.625], [1.007, 4.567, 22.581], [6.252, 8.077, 22.554], [9.022, 2.814, 20.81], [1.369, 0.268, 14.495], [6.481, 9.677, 18.547], [4.008, 7.969, 16.907], [7.643, 7.978, 18.891], [10.381, 4.536, 18.991], [2.66, 6.36, 16.767], [6.294, 9.828, 20.6], [2.304, 6.318, 22.205], [8.159, 9.952, 17.472], [1.281, 6.32, 18.367], [8.998, 4.594, 17.311], [10.14, 1.065, 21.105], [9.223, 1.102, 17.043], [7.545, 9.819, 22.189], [5.173, 6.319, 16.852], [1.049, 9.819, 20.624], [4.998, 4.578, 18.906], [2.373, 4.399, 18.345], [2.304, 2.816, 22.204], [3.924, 8.698, 15.031], [10.137, 4.565, 21.107], [7.569, 4.601, 18.739], [7.545, 6.318, 22.192], [2.304, 9.818, 22.205], [9.021, 9.816, 20.808], [10.491, 8.074, 18.957], [2.47, 8.362, 18.208], [6.297, 2.817, 20.602], [1.174, 2.776, 18.515], [2.83, 3.821, 15.489], [5.502, 9.512, 16.819], [7.545, 2.815, 22.191], [3.452, 8.068, 22.621], [4.883, 4.57, 21.085], [3.839, 4.692, 16.955], [6.501, 6.333, 18.452], [1.049, 2.812, 20.623], [3.768, 2.819, 20.806], [5.164, 10.422, 15.07], [2.302, 2.087, 14.538], [3.831, 1.202, 15.416], [4.882, 8.072, 21.083], [4.884, 1.07, 21.085], [2.255, 1.101, 18.227], [1.008, 8.069, 22.582], [8.691, 4.565, 22.623], [10.364, 6.205, 17.056], [10.138, 8.068, 21.107], [5.978, 3.764, 13.958], [10.264, 0.979, 18.898], [5.102, 8.057, 18.889], [1.008, 1.069, 22.582], [8.694, 1.064, 22.623], [9.33, 0.543, 15.088], [9.022, 6.317, 20.812], [3.451, 4.569, 22.62], [8.113, 3.847, 15.572], [1.927, 5.24, 14.319], [7.901, 0.888, 13.981], [10.47, 2.843, 16.922], [3.13, 7.74, 13.448], [5.799, 3.732, 12.049], [9.438, 8.313, 8.907], [9.082, 7.97, 17.484], [9.719, 4.634, 14.197], [7.924, 6.367, 16.974], [5.614, 3.502, 16.607], [0.344, 6.153, 14.088], [6.692, 1.521, 15.288], [2.58, 9.873, 10.959], [7.831, 8.167, 11.464]]}, "structure_after_r2SCAN": {"cell_angstrom": [10.5, 10.5, 28.0], "elements": "Si Si Si O O Si O Si O O O O O Si O Si O Si O O O Si O O Si O O O O O Si Si Si O Si Si O Si O O O O Si O Si O O O O O Si Si O O O Si Si O O O Si O O Si O O O O O O O O Hf O O O Hf O O O O O O O O O O O Hf Hf O O O O Hf O Hf Hf Hf Hf Hf O O O O Hf O Hf O Hf Hf O O O O Hf O O Hf O Hf Hf Hf O O Hf Hf O Hf Hf O O O O Hf O O O O O O O O O Li Li O Li Sc Li Sc Li O O O O O Li", "tags": "10000010011110101010001000001111110011000001101000111111111011110110100012221221221222211111122111212121121212221121112221122111221221211122122111111111111111", "positions_angstrom": [[2.805, 5.51, 11.228], [4.351, 6.326, 8.958], [2.448, 8.462, 8.11], [2.838, 4.144, 6.27], [7.627, 9.33, 5.412], [5.653, 1.527, 7.859], [5.149, 0.646, 9.046], [7.677, 0.293, 6.106], [6.146, 0.677, 6.54], [0.49, 3.031, 13.73], [1.054, 7.938, 12.098], [4.002, 6.371, 10.521], [2.772, 5.852, 12.758], [7.079, 5.138, 6.212], [7.698, 10.107, 11.262], [1.261, 4.443, 6.519], [9.352, 4.175, 12.138], [0.442, 7.311, 6.46], [4.92, 9.919, 11.02], [1.574, 8.473, 6.726], [0.241, 3.421, 5.718], [9.214, 2.897, 6.035], [9.098, 6.772, 12.173], [8.537, 1.519, 5.375], [8.112, 7.9, 6.042], [5.745, 7.101, 8.8], [7.882, 7.853, 7.663], [10.353, 6.924, 7.911], [9.583, 5.118, 9.837], [9.934, 8.587, 14.022], [1.22, 9.005, 10.857], [9.13, 0.393, 11.098], [10.387, 7.269, 13.111], [1.51, 5.788, 10.236], [7.291, 6.694, 8.652], [4.309, 4.074, 6.948], [6.172, 10.077, 13.26], [6.147, 0.158, 11.742], [3.362, 9.729, 8.458], [4.557, 2.524, 7.26], [8.149, 4.062, 5.65], [8.451, 0.153, 7.524], [8.473, 1.536, 8.392], [10.22, 9.718, 10.871], [3.808, 0.036, 9.887], [7.405, 5.312, 7.804], [1.298, 8.376, 9.342], [3.285, 7.091, 8.024], [7.002, 2.208, 8.462], [9.685, 7.836, 5.608], [6.479, 3.055, 15.161], [8.653, 5.444, 11.175], [8.07, 6.972, 10.019], [0.963, 2.75, 11.136], [9.416, 1.45, 12.294], [-0.081, 9.894, 14.873], [2.579, 2.496, 11.194], [9.148, 1.3, 9.796], [0.059, 9.546, 16.522], [4.376, 4.826, 8.382], [10.306, 2.875, 12.286], [3.381, 3.945, 11.041], [3.018, 2.0, 12.664], [0.386, 5.607, 9.061], [0.984, 4.418, 8.139], [3.112, 1.554, 10.031], [6.202, 1.761, 11.676], [9.368, 2.627, 7.632], [7.114, 4.912, 11.25], [7.318, 6.586, 5.477], [1.026, 5.926, 5.882], [5.529, 4.662, 6.022], [1.086, 9.766, 18.354], [3.578, 6.16, 20.643], [6.065, 0.913, 22.402], [3.578, 9.659, 20.645], [6.083, 2.771, 18.368], [6.107, 6.16, 20.445], [0.86, 6.156, 20.466], [7.822, 2.252, 17.657], [6.064, 4.411, 22.4], [3.265, 0.906, 22.463], [5.359, 0.904, 18.755], [8.504, 7.908, 22.466], [0.819, 4.406, 22.422], [6.065, 7.916, 22.395], [8.834, 2.653, 20.651], [1.207, 0.167, 14.368], [6.311, 9.533, 18.396], [3.838, 7.84, 16.752], [7.465, 7.826, 18.735], [10.193, 4.367, 18.839], [2.495, 6.226, 16.637], [6.106, 9.667, 20.441], [2.116, 6.157, 22.046], [8.0, 9.832, 17.364], [1.105, 6.182, 18.21], [8.816, 4.435, 17.19], [9.952, 0.904, 20.946], [9.058, 0.983, 16.904], [7.357, 9.658, 22.03], [5.007, 6.197, 16.689], [0.861, 9.658, 20.465], [4.814, 4.417, 18.751], [2.194, 4.263, 18.216], [2.116, 2.655, 22.045], [3.771, 8.588, 14.882], [9.949, 4.404, 20.948], [7.382, 4.463, 18.609], [7.357, 6.157, 22.032], [2.116, 9.657, 22.046], [8.834, 9.656, 20.649], [10.311, 7.922, 18.798], [2.292, 8.236, 18.05], [6.109, 2.656, 20.443], [1.014, 2.632, 18.364], [2.691, 3.666, 15.402], [5.366, 9.354, 16.662], [7.357, 2.654, 22.032], [3.264, 7.907, 22.462], [4.696, 4.409, 20.926], [3.68, 4.572, 16.839], [6.323, 6.188, 18.294], [0.862, 2.651, 20.464], [3.58, 2.658, 20.647], [5.041, 10.278, 14.933], [2.18, 1.964, 14.428], [3.704, 1.05, 15.277], [4.695, 7.911, 20.924], [4.697, 0.909, 20.926], [2.09, 0.952, 18.096], [0.82, 7.908, 22.423], [8.503, 4.404, 22.464], [10.194, 6.041, 16.912], [9.95, 7.907, 20.948], [5.844, 3.693, 13.821], [10.091, 0.844, 18.752], [4.92, 7.912, 18.73], [0.821, 0.909, 22.423], [8.507, 0.904, 22.464], [9.163, 0.418, 14.962], [8.834, 6.156, 20.654], [3.263, 4.408, 22.461], [7.974, 3.72, 15.42], [1.831, 5.096, 14.219], [7.764, 0.826, 13.859], [10.334, 2.683, 16.761], [2.98, 7.663, 13.343], [5.746, 3.651, 11.915], [9.423, 8.299, 8.947], [8.898, 7.825, 17.329], [9.624, 4.572, 14.111], [7.752, 6.208, 16.831], [5.474, 3.403, 16.46], [0.291, 6.073, 14.03], [6.54, 1.422, 15.158], [2.528, 9.878, 10.968], [7.791, 8.092, 11.5]]}, "run_times": ["melt and quench of 2 cells with the learned potential PET-MAD, 64 runs (158 atoms): 2,094 to 6,253 s each on 4 vCPUs (AMD EPYC, Intel Xeon).", "r²SCAN relaxation, 127 runs (158 atoms): 86 to 1,004 s each on 16 vCPUs (AMD EPYC, Intel Xeon).", "HSE06 single point, 4 runs (158 atoms): 359 to 595 s each on 16 vCPUs (AMD EPYC, Intel Xeon)."]}